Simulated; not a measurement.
{"formula": "HgCdO2", "space_group": "C2/m", "property": "Raman spectrum", "method": {"name": "harmonic modes at Γ, from force constants, Born charges and Raman tensors by perturbation theory in r²SCAN, with Placzek's formula for a powder's areas at 532 nm and 300 K, off resonance", "program": "The DFT code, with our own scripts for the modes, their symmetries and their areas", "known_error": "In our tests on 40 insulators, half of 110 measured Raman lines were met within 1.4%, and nine in ten within 7%; the line of largest area was the one that is measured strongest in 8 of 10 crystals (whose spectra we took from memory), and no efficiency was set against a measured one."}, "notes": ["Strongest means of largest area. Widths aren't calculated, and a narrow line may stand taller.", "The values leave out spin–orbit coupling.", "The remaining notes are on the crystal's structure and ground state.", "The gap of an oxide of Zn, Cd, In or tetravalent Sn in r²SCAN is often half the real one."], "caution": "Some of these results are doubtful; see the notes after them.", "structure": {"cell": {"a": 6.043, "b": 3.476, "c": 6.297, "beta": 101.27}, "sites": [["Hg", "2a", 0, 0, 0], ["Cd", "2d", 0, 0.5, 0.5], ["O", "4i", 0.129, 0, 0.3139]], "relaxed_in": "r²SCAN", "starting_structure": "a calculated one from the Materials Project"}, "values": {"lines_allowed_by_symmetry": 3, "strongest_line_cm-1": 644, "strongest_line_percent_of_area": 77, "strongest_line_efficiency_1e-9_per_cm_per_sr": 2700, "total_efficiency_1e-9_per_cm_per_sr": 3500, "lines": [{"frequency_cm-1": 204, "symmetry": "Bg", "area_percent_of_strongest": 11, "kinetic_energy_and_motion": "O 100%; turns HgO₂ groups"}, {"frequency_cm-1": 234, "symmetry": "Ag", "area_percent_of_strongest": 18, "kinetic_energy_and_motion": "O 100%; turns HgO₂ groups"}, {"frequency_cm-1": 644, "symmetry": "Ag", "area_percent_of_strongest": 100, "kinetic_energy_and_motion": "O 100%; stretches Hg–O symmetrically"}], "optical_modes_by_where_symmetry_allows_them": {"Raman": "2Ag + Bg", "infrared": "2Au + 4Bu"}, "mean_electronic_permittivity": 5.13}, "ground_state": {"method": "r²SCAN", "program": "dft", "energy_above_hull_meV_per_atom": 0, "magnetic_order": "none"}, "notes_on_the_results": {"notes": ["With a least direct gap of only 0.96 eV in r²SCAN, the Raman strengths are rough, and in our test a gap of 1.2 eV gave ZnO the wrong strongest line. They grow fast as a gap narrows, so any error in the gap shows in them, and a laser of 2.33 eV that is near the real gap, or above it, gives other strengths, by resonance.", "In its harmonic spectrum, by frozen waves, a mode at Γ or on the zone's boundary is too soft, beside the calculation's noise, to be sure of its frequency or that it's real."]}, "run_times": {"this_property": ["r²SCAN DFPT Γ-point phonons, permittivity and Born charges with their ground state (4 atoms, 324 k-points, 400-point k-mesh for the field's response in a reduced basis): 87 s on 16 vCPUs (AMD EPYC).", "r²SCAN DFPT Raman tensors and χ⁽²⁾ with their ground state (4 atoms, 196 k-points, 600-point k-mesh for the field's response in a reduced basis): 2.6 min on 16 vCPUs (AMD EPYC).", "Together these used 64 vCPU-minutes."]}}